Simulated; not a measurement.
{"formula": "LaCo3Sn2", "space_group": "P6_3/mmc", "property": "electric field gradients and quadrupole couplings", "method": {"name": "r²SCAN", "program": "dft", "known_error": "In our tests on 74 crystals, none a known magnet or with a U, 83 quadrupole couplings lay typically 10% from the measured ones, but small ones can be far off, and in four salts with nearly degenerate d orbitals Fe's Mössbauer splittings were mostly 1.6 to 3 times too large."}, "notes": ["The gradients are for atoms at rest. Vzz is the tensor's principal value of largest size. A coupling is the size of eQVzz/h, for the isotope's tabulated quadrupole moment Q (Stone, IAEA, INDC(NDS)-0833, 2021). A site's number counts its element's sites in the structure's order.", "Spin–orbit coupling is left out, which can move the gradients at and beside Sn. In our tests it moved some heavy elements' by next to nothing, and Bi's in Bi₂Se₃ by over half.", "The gradients are those of the magnetic state, whose order, uneven filling of the orbitals or slight distortion can give a site a gradient or an asymmetry that the structure's symmetry forbids. Where it makes a site's atoms differ, the largest is given. An NQR line leaves out the hyperfine field of that order, which would split it.", "The remaining notes are on the crystal's structure and ground state.", "r²SCAN puts the magnetic metals Cr, Fe and Co too low in energy beside many of their compounds, so one that has been made can seem unstable, most of all where that element is among its competing phases.", "r²SCAN can give a metal moments that are too large, or that the real one lacks, and can choose the wrong order."], "caution": "Some of these results are doubtful; see the notes after them.", "structure": {"cell": {"a": 4.19, "c": 15.451}, "sites": [["La", "2b", 0, 0, 0.25], ["Co", "2a", 0, 0, 0], ["Co", "4f", "1/3", "2/3", 0.0525], ["Sn", "4f", "1/3", "2/3", 0.6112]], "relaxed_in": "r²SCAN", "starting_structure": "a guess, made by putting other elements into a known structure and scaling its cell"}, "values": {"sites": {"La": {"Vzz_1e21_V_per_m2": -1.46, "asymmetry": 0.0, "isotope": "139La", "quadrupole_coupling_size_MHz": 7.28, "highest_NQR_line_MHz": 1.56}, "Co1": {"Vzz_1e21_V_per_m2": -1.58, "asymmetry": 0.0, "Vzz_axis": "along c", "isotope": "59Co", "quadrupole_coupling_size_MHz": 16.1, "highest_NQR_line_MHz": 3.44}, "Co2": {"Vzz_1e21_V_per_m2": -0.66, "asymmetry": 0.0, "Vzz_axis": "along c (towards a neighbouring Sn)", "isotope": "59Co", "quadrupole_coupling_size_MHz": 6.73, "highest_NQR_line_MHz": 1.44}, "Sn": {"Vzz_1e21_V_per_m2": -4.93, "asymmetry": 0.0}}}, "ground_state": {"method": "r²SCAN", "program": "dft", "energy_above_hull_meV_per_atom": 184, "magnetic_order": "antiferromagnetic", "kind_of_order_is_decided_in_this_method": false}, "notes_on_the_results": {"notes": ["At Co2, a coarser mesh of k-points changes the gradient by 7%.", "By Löwdin's projections, Co1's d orbitals hold 7.61 electrons, and dxy + dx²−y² − (dxz + dyz)/2 − dz² is −0.21, with z along the axis of Vzz; Co2's d orbitals hold 7.89 electrons, and dxy + dx²−y² − (dxz + dyz)/2 − dz² is −0.09, with z along the axis of Vzz. These counts move charge from anions to cations, so they compare only between sites with like neighbours, and to about 0.03 electron. A positive imbalance makes Vzz more positive, but uneven p orbitals, which aren't counted, often outweigh it.", "At La and Sn, a coarser mesh of k-points may change the gradient by up to a quarter, or by 0.04 × 10²¹ V/m² where it is small.", "The remaining notes are on the crystal's structure and ground state.", "The magnetic order is undecided, since the lowest states are too close to rank with confidence."]}, "run_times": {"this_property": ["r²SCAN single point with electric field gradients, 2 runs (12 atoms, spin-polarised): 50 s (576 k-points) and 83 s (1,125 k-points) on 16 vCPUs (Intel Xeon).", "r²SCAN single point (12 atoms, 576 k-points, spin-polarised): 79 s on 16 vCPUs (Intel Xeon).", "Together these used 57 vCPU-minutes."]}}